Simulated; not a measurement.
{"material": "R-3m PdCoO₂(01-12) on C2/m Ni₃Sn₄(001)", "family": "joints between two conductors", "design": {"substrate": "Ni3Sn4", "film": "PdCoO2", "fit": 1}, "method": "One abrupt interface between two stoichiometric slabs in vacuum, at 0 K, with the film strained to the substrate. Indices are on the axes of each space group's standard setting. Each crystal was relaxed beforehand in r²SCAN+rVV10 in VASP. The learned potential PET-MAD ranked its faces and endings, and with D3 chose the arrangement, and but for magnetic metals and some other magnets set the film's thinning and inner displacements and each slab's far face, which DFT holds as they are. r²SCAN+rVV10 in our DFT code (PAW, 480 eV, dipole correction) relaxed up to 6 Å on each side of the interface, and the same atoms of each slab alone, for up to three pairs of endings. The values are those of the pair with the highest work of separation less the cost of its two cuts, which is the potential's less what the bare slabs gain in DFT.", "check_against_measurements": {"summary": "The works were compared with published values for 30 pairs. The 6 pairs of solid elements, whose values rest on estimated surface energies, were 0.27 J/m² off (root mean square), but the 24 of a metal on a carbide, nitride or boride, mostly measured as liquid drops and then raised by 28% (the median by which the solid metals' calculated surface energies exceed their liquids' measured surface tensions), were 1.3 J/m² too high on average, and their differences hardly beat predicting none (1.15 against 1.26 J/m²). The work functions of 41 faces, nearly all of elements, were 0.31 eV off, and 0.11 eV too low on average. Works between other compounds, and the distance, are unchecked. About a fifth of the library was added after this comparison: most of its magnets, ordered alloys and semimetals, every crystal of over 24 atoms, and those with Pr, Nd or a noble gas.", "properties": {"work of separation": {"bar": "missed, with an error in a change of 1.18 J/m², against a bar of 0.45 and 1.44 for predicting no change", "least_change_taken_as_resolved": "1.45 J/m²"}, "contact potential": {"bar": "missed, with an error in a change of 0.41 eV, against a bar of 0.30 and 0.82 for predicting no change", "least_change_taken_as_resolved": "0.45 eV"}}}, "warnings": ["Nothing tests whether the two crystals would react, or whether this interface could be grown. Other faces, endings or oxygen contents can give very different values."], "substrate": {"formula": "Ni3Sn4", "space_group": "C2/m", "lattice_lengths_A": [12.135, 4.041, 5.201], "face": "(001)", "cells_in_the_ending": 1, "outer_planes_before_relaxing": "NiSn, Sn at 0.7 Å, Ni at 1.7 Å, Sn at 2.6 Å", "bare_work_function_eV": 4.41}, "film": {"formula": "PdCoO2", "space_group": "R-3m", "lattice_lengths_A": [2.817, 2.817, 17.74], "face": "(01-12)", "cells_in_the_ending": 1, "outer_planes_before_relaxing": "O, PdCo at 0.5 Å, O at 1.1 Å, O at 2.4 Å", "note": "The lattice lengths are the unstrained crystal's, and the bare levels the strained film's.", "bare_work_function_eV": 5.15}, "fit": "6 cells of PdCoO₂(01-12) on 4 of Ni₃Sn₄(001), with [2-1-10] along [010], in 98.1 Å² and 204 atoms; the film is strained by −1.1% and −4.4% in the plane and +2.4% along its normal", "values": {"work_of_separation_J_per_m2": 1.81, "shortest_distance_across_A": 1.88, "contact_potential_eV": 0.73}, "standard_errors": {}, "definitions": {"work_of_separation_J_per_m2": "The energy to part the interface into two relaxed slabs, with the film still strained.", "shortest_distance_across_A": "The shortest distance between an atom of the substrate and one of the film.", "contact_potential_eV": "The film's work function less the substrate's, on the bare faces that join."}, "search": ["the learned potential PET-MAD, with D3's dispersion, relaxed 32 placings, and has a work of separation of 1.96 J/m² for this one", "Ni₃Sn₄ ends, before relaxing and in one cell of its face, in NiSn, Sn at 0.7 Å, Ni at 1.7 Å, Sn at 2.6 Å", "PdCoO₂ ends, before relaxing and in one cell of its face, in O, PdCo at 0.5 Å, O at 1.1 Å, O at 2.4 Å"], "other_endings": [], "bonding": "shortest distance across 1.88 Å (O–Ni, the film's atom first); contacts within 1.17 times their covalent radii and 0.7 Å of both atoms' shortest: O–Ni 4.1 per nm² at 1.88–1.96 Å, O–Sn 2.0 per nm² at 2.38 Å, Co–Ni 4.1 per nm² at 2.43–2.52 Å, Pd–Sn 6.1 per nm² at 2.71–3.13 Å, Co–Sn 6.1 per nm² at 2.75–3.07 Å", "structure": {"cell_A": [[-8.081, 0.0, 0.0], [0.0, -12.135, 0.0], [0.0, 0.0, 40.32]], "symbols": "Ni Sn Sn Ni Sn Sn Ni Ni Sn Sn Ni Sn Sn Ni Ni Sn Sn Ni Sn Sn Ni Ni Sn Sn Ni Sn Sn Ni Ni Sn Sn Ni Sn Sn Ni Ni Sn Sn Ni Sn Sn Ni Ni Sn Sn Ni Sn Sn Ni Ni Sn Sn Ni Sn Sn Ni Ni Sn Sn Ni Sn Sn Ni Ni Sn Sn Ni Sn Sn Ni Ni Sn Sn Ni Sn Sn Ni Ni Sn Sn Ni Sn Sn Ni O Co Pd O O Co Pd O O Co Pd O O Co Pd O O Co Pd O O Co Pd O O Co Pd O O Co Pd O O Co Pd O O Co Pd O O Co Pd O O Co Pd O O Co Pd O O Co Pd O O Co Pd O O Co Pd O O Co Pd O O Co Pd O O Co Pd O O Co Pd O O Co Pd O O Co Pd O O Co Pd O O Co Pd O O Co Pd O O Co Pd O O Co Pd O O Co Pd O O Co Pd O O Co Pd O", "substrate_atoms": 84, "positions_from_the_learned_potential_A": [[-6.06, -5.5, 7.41], [-4.04, -3.92, 7.32], [-6.06, -1.03, 7.78], [-6.06, -3.33, 8.83], [-6.06, -5.7, 9.86], [-4.04, -2.87, 10.38], [-6.06, -1.2, 10.55], [-4.04, -0.79, 12.18], [-4.04, -5.15, 12.3], [-6.06, -2.36, 12.93], [-6.06, -4.7, 13.87], [-4.04, -0.98, 14.81], [-4.04, -4.26, 15.44], [-6.06, -2.55, 15.56], [-4.04, -2.15, 17.17], [-6.06, -0.47, 17.37], [-6.02, -3.75, 17.92], [-6.02, -6.08, 19.0], [-3.98, -2.37, 19.99], [-3.99, -5.57, 20.56], [-6.13, -3.88, 20.5], [-2.02, -5.5, 7.41], [-0.0, -3.92, 7.32], [-2.02, -1.03, 7.78], [-2.02, -3.33, 8.83], [-2.02, -5.7, 9.86], [-0.0, -2.87, 10.38], [-2.02, -1.2, 10.55], [-0.0, -0.79, 12.18], [-8.08, -5.15, 12.3], [-2.02, -2.36, 12.93], [-2.02, -4.7, 13.87], [0.0, -0.98, 14.81], [-0.0, -4.26, 15.44], [-2.02, -2.55, 15.56], [-8.07, -2.13, 17.11], [-2.04, -0.46, 17.37], [-2.01, -3.69, 17.91], [-2.0, -5.99, 18.95], [-8.0, -2.27, 19.7], [-8.01, -5.82, 20.59], [-1.75, -3.9, 20.45], [-4.04, -11.57, 7.41], [-2.02, -9.99, 7.32], [-4.04, -7.1, 7.78], [-4.04, -9.4, 8.83], [-4.04, -11.77, 9.86], [-2.02, -8.94, 10.38], [-4.04, -7.27, 10.55], [-2.02, -6.86, 12.18], [-2.02, -11.22, 12.3], [-4.04, -8.43, 12.93], [-4.04, -10.77, 13.87], [-2.02, -7.05, 14.81], [-2.02, -10.33, 15.44], [-4.04, -8.62, 15.56], [-2.03, -8.2, 17.11], [-4.04, -6.54, 17.37], [-4.08, -9.82, 17.92], [-4.08, -0.01, 19.0], [-2.11, -8.33, 19.7], [-2.09, -11.89, 20.59], [-3.97, -9.95, 20.5], [-0.0, -11.57, 7.41], [-6.06, -9.99, 7.32], [-0.0, -7.1, 7.78], [-0.0, -9.4, 8.83], [-8.08, -11.77, 9.86], [-6.06, -8.94, 10.38], [-8.08, -7.27, 10.55], [-6.06, -6.86, 12.18], [-6.06, -11.22, 12.3], [0.0, -8.43, 12.93], [0.0, -10.77, 13.87], [-6.06, -7.05, 14.81], [-6.06, -10.33, 15.44], [-8.08, -8.62, 15.56], [-6.06, -8.22, 17.17], [-8.06, -6.53, 17.37], [-0.01, -9.76, 17.91], [-0.02, -12.06, 18.95], [-6.13, -8.44, 19.99], [-6.11, -11.64, 20.56], [-0.27, -9.97, 20.44], [-3.71, -7.65, 33.0], [-2.36, -6.61, 32.39], [-3.7, -9.52, 32.36], [-3.71, -5.39, 31.87], [-2.36, -7.02, 30.58], [-3.71, -5.88, 30.02], [-2.36, -8.92, 29.99], [-2.36, -4.74, 29.42], [-3.71, -6.4, 28.19], [-2.36, -5.26, 27.6], [-3.71, -8.29, 27.6], [-3.71, -4.11, 27.02], [-2.37, -5.78, 25.78], [-3.72, -4.63, 25.21], [-2.35, -7.68, 25.18], [-2.33, -9.55, 24.57], [-3.74, -5.16, 23.39], [-2.32, -10.1, 22.7], [-3.71, -7.07, 22.78], [-3.69, -8.99, 22.11], [-3.71, -1.59, 33.0], [-2.36, -0.55, 32.39], [-3.7, -3.45, 32.36], [-3.71, -11.46, 31.87], [-2.36, -0.96, 30.58], [-3.71, -11.95, 30.02], [-2.36, -2.85, 29.99], [-2.36, -10.81, 29.42], [-3.71, -0.34, 28.19], [-2.36, -11.33, 27.6], [-3.71, -2.23, 27.6], [-3.7, -10.18, 27.01], [-2.35, -11.84, 25.78], [-3.69, -10.69, 25.19], [-2.36, -1.61, 25.22], [-2.37, -3.49, 24.62], [-3.68, -11.2, 23.37], [-2.41, -4.01, 22.77], [-3.71, -0.97, 22.84], [-3.75, -2.85, 22.21], [-6.4, -7.65, 33.0], [-5.05, -6.61, 32.39], [-6.4, -9.52, 32.36], [-6.4, -5.39, 31.87], [-5.05, -7.02, 30.58], [-6.4, -5.88, 30.02], [-5.05, -8.92, 29.99], [-5.05, -4.74, 29.42], [-6.4, -6.4, 28.19], [-5.05, -5.26, 27.6], [-6.4, -8.29, 27.6], [-6.4, -4.11, 27.01], [-5.07, -5.77, 25.79], [-6.42, -4.62, 25.19], [-5.05, -7.67, 25.22], [-5.04, -9.55, 24.62], [-6.43, -5.13, 23.37], [-5.02, -10.06, 22.77], [-6.4, -7.04, 22.84], [-6.36, -8.92, 22.21], [-6.4, -1.59, 33.0], [-5.05, -0.55, 32.39], [-6.4, -3.45, 32.36], [-6.4, -11.46, 31.87], [-5.05, -0.96, 30.58], [-6.4, -11.95, 30.02], [-5.05, -2.85, 29.99], [-5.05, -10.81, 29.42], [-6.4, -0.34, 28.19], [-5.05, -11.33, 27.6], [-6.4, -2.23, 27.6], [-6.4, -10.18, 27.02], [-5.04, -11.84, 25.79], [-6.39, -10.7, 25.21], [-5.06, -1.6, 25.22], [-5.07, -3.48, 24.63], [-6.37, -11.23, 23.39], [-5.09, -3.99, 22.77], [-6.4, -1.0, 22.78], [-6.42, -2.93, 22.11], [-1.01, -7.65, 33.0], [-7.75, -6.61, 32.39], [-1.01, -9.52, 32.36], [-1.01, -5.39, 31.87], [-7.75, -7.02, 30.58], [-1.01, -5.88, 30.02], [-7.75, -8.92, 29.99], [-7.75, -4.74, 29.42], [-1.01, -6.4, 28.19], [-7.75, -5.26, 27.6], [-1.01, -8.29, 27.6], [-1.01, -4.11, 27.01], [-7.76, -5.78, 25.78], [-1.03, -4.64, 25.18], [-7.75, -7.68, 25.22], [-7.73, -9.56, 24.62], [-1.06, -5.18, 23.35], [-7.7, -10.07, 22.77], [-1.0, -7.1, 22.73], [-0.93, -9.03, 22.04], [-1.01, -1.59, 33.0], [-7.75, -0.55, 32.39], [-1.01, -3.45, 32.36], [-1.01, -11.46, 31.87], [-7.75, -0.96, 30.58], [-1.01, -11.95, 30.02], [-7.75, -2.85, 29.99], [-7.75, -10.81, 29.42], [-1.01, -0.34, 28.19], [-7.75, -11.33, 27.6], [-1.01, -2.23, 27.6], [-1.01, -10.18, 27.01], [-7.74, -11.85, 25.78], [-1.0, -10.71, 25.18], [-7.76, -1.61, 25.18], [-7.77, -3.48, 24.57], [-0.97, -11.24, 23.35], [-7.79, -4.03, 22.7], [-1.02, -1.03, 22.73], [-1.1, -2.96, 22.04]], "relaxed_positions_A": [[-6.06, -5.5, 7.41], [-4.04, -3.92, 7.32], [-6.06, -1.03, 7.78], [-6.06, -3.33, 8.83], [-6.06, -5.7, 9.86], [-4.04, -2.87, 10.38], [-6.06, -1.2, 10.55], [-4.04, -0.79, 12.18], [-4.04, -5.15, 12.3], [-6.06, -2.36, 12.93], [-6.06, -4.7, 13.87], [-4.04, -0.98, 14.81], [-4.04, -4.26, 15.44], [-6.06, -2.55, 15.56], [-4.04, -2.11, 17.18], [-6.06, -0.45, 17.36], [-6.02, -3.72, 17.93], [-6.01, -6.06, 18.99], [-3.97, -2.35, 19.96], [-3.98, -5.54, 20.6], [-6.1, -3.88, 20.51], [-2.02, -5.5, 7.41], [-0.0, -3.92, 7.32], [-2.02, -1.03, 7.78], [-2.02, -3.33, 8.83], [-2.02, -5.7, 9.86], [-0.0, -2.87, 10.38], [-2.02, -1.2, 10.55], [0.0, -0.79, 12.18], [-8.08, -5.15, 12.3], [-2.02, -2.36, 12.93], [-2.02, -4.7, 13.87], [0.0, -0.98, 14.81], [0.0, -4.26, 15.44], [-2.02, -2.55, 15.56], [-8.08, -2.1, 17.12], [-2.04, -0.43, 17.36], [-2.01, -3.66, 17.93], [-2.0, -5.99, 18.95], [-8.01, -2.28, 19.7], [-8.02, -5.8, 20.58], [-1.78, -3.9, 20.46], [-4.04, -11.57, 7.41], [-2.02, -9.99, 7.32], [-4.04, -7.1, 7.78], [-4.04, -9.4, 8.83], [-4.04, -11.77, 9.86], [-2.02, -8.94, 10.38], [-4.04, -7.27, 10.55], [-2.02, -6.86, 12.18], [-2.02, -11.22, 12.3], [-4.04, -8.43, 12.93], [-4.04, -10.77, 13.87], [-2.02, -7.05, 14.81], [-2.02, -10.33, 15.44], [-4.04, -8.62, 15.56], [-2.03, -8.16, 17.12], [-4.04, -6.52, 17.36], [-4.08, -9.78, 17.93], [-4.09, 0.01, 18.99], [-2.1, -8.35, 19.7], [-2.08, -11.87, 20.58], [-4.0, -9.94, 20.51], [-0.0, -11.57, 7.41], [-6.06, -9.99, 7.32], [-0.0, -7.1, 7.78], [-0.0, -9.4, 8.83], [-8.08, -11.77, 9.86], [-6.06, -8.94, 10.38], [-8.08, -7.27, 10.55], [-6.06, -6.86, 12.18], [-6.06, -11.22, 12.3], [0.0, -8.43, 12.93], [0.0, -10.77, 13.87], [-6.06, -7.05, 14.81], [-6.06, -10.33, 15.44], [-8.08, -8.62, 15.56], [-6.06, -8.18, 17.18], [-8.06, -6.5, 17.36], [-0.01, -9.73, 17.93], [-0.03, -12.06, 18.95], [-6.13, -8.42, 19.96], [-6.12, -11.61, 20.6], [-0.24, -9.97, 20.46], [-3.71, -7.66, 33.04], [-2.36, -6.62, 32.43], [-3.7, -9.52, 32.41], [-3.7, -5.39, 31.91], [-2.36, -7.03, 30.63], [-3.71, -5.89, 30.06], [-2.36, -8.92, 30.04], [-2.36, -4.75, 29.46], [-3.71, -6.41, 28.23], [-2.36, -5.27, 27.65], [-3.71, -8.3, 27.65], [-3.71, -4.12, 27.07], [-2.37, -5.8, 25.83], [-3.72, -4.65, 25.25], [-2.35, -7.69, 25.22], [-2.33, -9.57, 24.6], [-3.75, -5.21, 23.45], [-2.31, -10.16, 22.72], [-3.71, -7.11, 22.8], [-3.69, -9.04, 22.13], [-3.71, -1.59, 33.04], [-2.36, -0.55, 32.43], [-3.7, -3.45, 32.41], [-3.7, -11.46, 31.91], [-2.36, -0.96, 30.63], [-3.71, -11.95, 30.06], [-2.36, -2.86, 30.04], [-2.36, -10.81, 29.46], [-3.71, -0.34, 28.23], [-2.36, -11.33, 27.65], [-3.71, -2.23, 27.65], [-3.7, -10.19, 27.06], [-2.35, -11.86, 25.82], [-3.68, -10.71, 25.23], [-2.36, -1.63, 25.26], [-2.38, -3.51, 24.66], [-3.67, -11.24, 23.42], [-2.42, -4.06, 22.8], [-3.71, -1.02, 22.92], [-3.75, -2.88, 22.27], [-6.4, -7.66, 33.04], [-5.05, -6.62, 32.43], [-6.4, -9.52, 32.41], [-6.4, -5.39, 31.91], [-5.05, -7.03, 30.63], [-6.4, -5.89, 30.06], [-5.05, -8.92, 30.04], [-5.05, -4.75, 29.46], [-6.4, -6.41, 28.23], [-5.05, -5.27, 27.65], [-6.4, -8.3, 27.65], [-6.4, -4.12, 27.06], [-5.07, -5.79, 25.83], [-6.43, -4.64, 25.23], [-5.04, -7.69, 25.26], [-5.03, -9.57, 24.66], [-6.44, -5.17, 23.42], [-5.02, -10.11, 22.8], [-6.4, -7.09, 22.92], [-6.35, -8.95, 22.27], [-6.4, -1.59, 33.04], [-5.05, -0.55, 32.43], [-6.4, -3.45, 32.41], [-6.4, -11.46, 31.91], [-5.05, -0.96, 30.63], [-6.4, -11.95, 30.06], [-5.05, -2.86, 30.04], [-5.05, -10.81, 29.46], [-6.4, -0.34, 28.23], [-5.05, -11.33, 27.65], [-6.4, -2.23, 27.65], [-6.4, -10.19, 27.07], [-5.03, -11.86, 25.83], [-6.38, -10.72, 25.25], [-5.06, -1.62, 25.26], [-5.07, -3.5, 24.66], [-6.36, -11.28, 23.45], [-5.09, -4.05, 22.8], [-6.39, -1.04, 22.8], [-6.41, -2.97, 22.13], [-1.01, -7.66, 33.04], [-7.75, -6.62, 32.43], [-1.01, -9.52, 32.41], [-1.01, -5.39, 31.91], [-7.75, -7.03, 30.63], [-1.01, -5.89, 30.06], [-7.75, -8.92, 30.04], [-7.75, -4.75, 29.46], [-1.01, -6.41, 28.23], [-7.75, -5.27, 27.65], [-1.01, -8.3, 27.65], [-1.01, -4.12, 27.05], [-7.76, -5.8, 25.82], [-1.03, -4.66, 25.22], [-7.75, -7.7, 25.26], [-7.73, -9.58, 24.66], [-1.06, -5.22, 23.4], [-7.68, -10.13, 22.8], [-0.98, -7.14, 22.75], [-0.91, -9.08, 22.07], [-1.01, -1.59, 33.04], [-7.75, -0.55, 32.43], [-1.01, -3.45, 32.41], [-1.01, -11.46, 31.91], [-7.75, -0.96, 30.63], [-1.01, -11.95, 30.06], [-7.75, -2.86, 30.04], [-7.75, -10.81, 29.46], [-1.01, -0.34, 28.23], [-7.75, -11.33, 27.65], [-1.01, -2.23, 27.65], [-1.01, -10.19, 27.05], [-7.74, -11.86, 25.83], [-1.0, -10.73, 25.22], [-7.76, -1.63, 25.22], [-7.78, -3.51, 24.6], [-0.97, -11.28, 23.4], [-7.79, -4.09, 22.72], [-1.05, -1.07, 22.75], [-1.12, -3.01, 22.08]], "largest_force_eV_per_A": 0.011}, "run_times": ["structure search with the learned potential PET-MAD and D3 (204 atoms): 344 s on 16 vCPUs (Intel Xeon).", "r²SCAN+rVV10 relaxation of a slab in our DFT code, 3 runs (84 to 204 atoms): 55 to 836 s each on 16 vCPUs (AMD EPYC, Intel Xeon).", "r²SCAN+rVV10 single point of a slab in our DFT code (204 atoms): 376 s on 60 vCPUs (AMD EPYC).", "r²SCAN+rVV10 single point of a slab in our DFT code, 2 runs (84 to 120 atoms): 221 to 333 s each on 16 vCPUs (AMD EPYC, Intel Xeon)."]}